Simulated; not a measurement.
{"formula": "LaIrGe", "space_group": "P6_3/mmc", "property": "electric field gradients and quadrupole couplings", "method": {"name": "r²SCAN", "program": "dft", "known_error": "These runs use's own PAW data, which differ from the ground state's."}, "notes": ["The gradients are for atoms at rest. Vzz is the tensor's principal value of largest size. A coupling is the size of eQVzz/h, for the isotope's tabulated quadrupole moment Q (Stone, IAEA, INDC(NDS)-0833, 2021).", "Spin–orbit coupling is left out, which can move the gradients at and beside Ir. In our tests it moved some heavy elements' by next to nothing, and Bi's in Bi₂Se₃ by over half."], "caution": "Some of these results are doubtful; see the notes after them.", "structure": {"cell": {"a": 4.258, "c": 8.607}, "sites": [["La", "2a", 0, 0, 0], ["Ir", "2c", "1/3", "2/3", 0.25], ["Ge", "2d", "1/3", "2/3", 0.75]], "relaxed_in": "r²SCAN", "starting_structure": "a calculated one from the Alexandria database"}, "values": {"sites": {"La": {"Vzz_1e21_V_per_m2": -11.9, "asymmetry": 0.0, "isotope": "139La", "quadrupole_coupling_size_MHz": 59.4, "highest_NQR_line_MHz": 12.7}, "Ir": {"Vzz_1e21_V_per_m2": 28.1, "asymmetry": 0.0, "Vzz_axis": "along c", "isotope": "191Ir", "quadrupole_coupling_size_MHz": 555, "highest_NQR_line_MHz": 277}, "Ge": {"Vzz_1e21_V_per_m2": 10.3, "asymmetry": 0.0, "isotope": "73Ge", "quadrupole_coupling_size_MHz": 48.9, "highest_NQR_line_MHz": 8.15}}}, "ground_state": {"method": "r²SCAN", "program": "dft", "energy_above_hull_meV_per_atom": 33, "magnetic_order": "none"}, "notes_on_the_results": {"notes": ["By Löwdin's projections in the DFT code, Ir's d orbitals hold 8.10 electrons, and dxy + dx²−y² − (dxz + dyz)/2 − dz² is −0.10, with z along the axis of Vzz. These counts move charge from anions to cations, so they compare only between sites with like neighbours, and to about 0.03 electron. A positive imbalance makes Vzz more positive, but uneven p orbitals, which aren't counted, often outweigh it.", "The gradient at Ir is less sure than the known error says.", "At La and Ge, a coarser mesh of k-points may change the gradient by up to a quarter, or by 0.04 × 10²¹ V/m² where it is small.", "The remaining notes are on the crystal's structure and ground state.", "The crystal lies 33 meV per atom above another structure of this formula, one built by analogy with a form of LaIrSi, in space group P2_13.", "Another structure of this formula, one from the Materials Project in space group I4_1md, lies 26 meV per atom below the crystal."]}, "run_times": {"this_property": ["r²SCAN single point with electric field gradients (6 atoms, 3,610 k-points): 88 s on 4 vCPUs (Intel Xeon).", "r²SCAN single point with electric field gradients on a coarser k-mesh as a check (6 atoms, 1,800 k-points): 31 s on 4 vCPUs (Intel Xeon).", "r²SCAN single point (6 atoms, 864 k-points): 25 s on 4 vCPUs (Intel Xeon).", "Together these used 9.6 vCPU-minutes."]}}